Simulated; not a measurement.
{"what": "Modifying a surface, as before an etch: added HCl, on bare Si(111), with adatoms and rest atoms (2×2)", "coverage": "6 HCl molecules in the cell, which is 3.9 per nm², or 1/2 for each (1×1) cell of the unreconstructed face", "series": "The coverage changes, through 1, 3, 6, 9 and 12 in the cell.", "method": "Plane-wave PAW DFT in our DFT code, with a smooth cutoff centred on 570 eV, a Γ-centred 3×3 mesh, a dipole correction, and Gaussian smearing of 0.02 eV, extrapolated to zero. Slabs and gases were relaxed in r²SCAN+rVV10. RPBE, rev-vdW-DF2 and HSE06 are single points on the r²SCAN+rVV10 structures and lattice, and of those only rev-vdW-DF2 has dispersion. The cell keeps the untreated lattice, so a modified layer can be strained. Energies have no zero-point, thermal or spin–orbit terms, and none is a barrier. Each slab's energy had a search for lower electronic states, spin-polarised ones included (a lighter one in HSE06). Each gas is the lowest of a few shapes, in each functional's own lowest spin, which needn't be the measured ground state.", "starting_surface": "H₁₂Si₇₅, over 153.5 Å². The slab was cut from the bulk crystal, with 3 bilayers, adatoms on T4 sites and an H-capped back. The lowest bilayer and its H are held. The (2×2) pattern is a model of the real face's larger 7×7 reconstruction.", "search": "Basin hopping with short anneals, on the learned potentials PET-MAD-XS and PET-MAD-S (1.6), which have no spin, tried 11,266 structures, with the added atoms on the surface, in its bonds and beneath it. From the lowest, 200 more were tried on another learned potential. The lowest structures at a neighbouring coverage (after a further search) and with other added elements were also tried here, first on a learned potential. The surface's own atoms could move, but none was added or lost. A structure didn't count if a molecule had come off (but for a hydride that hydrogen bonds hold), if two like added atoms had bonded, if one lay among the held atoms, or if it stood over 6 Å above the starting top. DFT calculated 21 of them and relaxed 19, with PET-MAD-S choosing the optimiser's steps. The lowest in this cell needn't be the real surface's form, nor one that it can reach.", "known_errors": "This kind's check against measurements passed for structures, and missed for energies and levels. In r²SCAN+rVV10, 25 bond lengths of adatoms on metals, Si and Ge were off by a mean 1.3% (0.03 Å), and the commonest site was right in all 30 layers, though for I on Ni(100) the lowest structure was a rebuilt one, and not the measured overlayer. It overbound H, O, Cl and I on metals by a mean 12% of the bond to the free atom (0.41 eV in 14 cases, against a mark of 8%), and by 28% in the four with a halogen. On those 14, rev-vdW-DF2 erred by 12% and RPBE by 5%. They take the lowest calculated coverage, which can be below the measured one. In r²SCAN+rVV10, eight changes of a work function, ionisation energy or electron affinity were off by a mean 38% (0.51 eV, against a mark of 25%), and 11 of 12 measured signs were right. The largest error was 87% (2.6 eV), for O on diamond, where the search found a rebuilt layer that the real surface needn't have. No binding energy was checked on a semiconductor. Against nine measured enthalpies of reactions among main-group gases, the bare electronic energies were off by a mean 2% (0.16 eV) in r²SCAN+rVV10, 8% in RPBE, 5% in rev-vdW-DF2 and 2% in HSE06. Against four of tungsten's fluorides, which also lack spin–orbit coupling, r²SCAN+rVV10 overbound by a mean 7% (0.9 eV). Removal energies haven't been checked against measurements, and aren't etch rates. They can jump by several eV between coverages, with how well the hole heals. Of about 1,600 whose remaining atoms another calculation also reached, a fifth were over 10% lower with the rest in its lowest known form. RPBE's removal energies can be far below the others'. In one test each on Si, TiN and HfO₂, relaxing the slabs in RPBE at its own volume raised them by 1, 5 and 19% (up to 0.65 eV), which closed under a fifth of that difference. A second search, twice as hard and from another seed, ended over 0.05 eV a cell above or below the first in 3 of 78 plain overlayers, and in 33 of 76 rebuilt layers. Those 33 differed by a median 3% of the mean reaction energy (0.04 eV), and four by over 10%. On the same structures and one k-point, VASP differed from our DFT code by a mean 0.7% in both 173 reaction energies (0.01 eV) and 100 removal energies (0.03 eV). Lower structures can still have been missed. A rebuilt layer's shift of levels depends on the structure that its search ended in, which all the methods share. In 76 such layers a second search moved it by a mean 22% (0.24 eV) in r²SCAN+rVV10, and by up to 2 eV, with a change of sign. It moved 78 plain overlayers' shifts by a mean 4%, and seven of those by 0.05 to 0.5 eV.", "lowest_structure_in_r²SCAN+rVV10": "Back bonds broken in the cell: 10. Added atoms that lie beneath a neighbour: 0. Atoms other than H, N, O, S and halogens that lie over 1.2 Å from the starting places that they best match: 3 Si (up to 5.4 Å). Still whole: 0 of the 6 HCl. New bonds among the surface's own atoms: 4 Si–Si.", "reaction_energies_eV (negative is downhill)": [{"reaction": "HCl(g) → HCl(surface, split or whole)", "mean_from_the_starting_surface": {"r²SCAN+rVV10": -2.74, "RPBE": -2.1, "rev-vdW-DF2": -2.52, "HSE06": -2.58}, "methods_on_its_sign": "they agree", "mean_from_3_to_6_in_the_cell": {"r²SCAN+rVV10": -2.56, "RPBE": -1.74, "rev-vdW-DF2": -2.38, "HSE06": -2.24}}], "taking_off_an_atom": {"about": "The energy to take one atom of the surface into the gas, alone or with ligands from within 5 Å. PET-MAD-S ranked up to 12 unlike atoms that have enough within that reach, mostly with only their own and the nearest others, and DFT relaxed what the easiest of those left behind. That had no further search, so each value is an upper bound on its reaction's energy in this cell. A lone atom was taken from a modified site. Bonds and moves are net changes, since a like atom can drop into the hole. Only these products were tried.", "from_this_surface": [{"leaves_as": "SiCl(g)", "its_unpaired_electrons_in_r²SCAN+rVV10": 1, "energy_eV": {"r²SCAN+rVV10": 6.37, "RPBE": 5.04, "rev-vdW-DF2": 5.84, "HSE06": 6.07}, "methods_on_the_sign": "they agree", "bonds_cut": {"Si–Si": 3}, "its_ligands": "It had 1 of its 1 ligand already.", "atoms_tried": 12, "largest_move_of_the_rest_Å": 0.42}, {"leaves_as": "SiCl₂(g)", "its_unpaired_electrons_in_r²SCAN+rVV10": 0, "energy_eV": {"r²SCAN+rVV10": 4.88, "RPBE": 3.77, "rev-vdW-DF2": 4.55, "HSE06": 4.49}, "methods_on_the_sign": "they agree", "bonds_cut": {"Si–Si": 3, "Si–H": 1, "Si–Cl": 2}, "net_bonds_gained_by_the_rest": {"Si–H": 1}, "its_ligands": "It had none of its 2 ligands, and took 2 from other atoms.", "atoms_tried": 12, "largest_move_of_the_rest_Å": 1.93}, {"leaves_as": "SiCl₄(g)", "its_unpaired_electrons_in_r²SCAN+rVV10": 0, "energy_eV": {"r²SCAN+rVV10": 6.71, "RPBE": 5.17, "rev-vdW-DF2": 6.57, "HSE06": 6.31}, "methods_on_the_sign": "they agree", "bonds_cut": {"Si–Cl": 3, "Si–Si": 3}, "its_ligands": "It had 1 of its 4 ligands, and took 3 from other atoms.", "atoms_tried": 6, "largest_move_of_the_rest_Å": 0.4}], "from_the_starting_surface": [{"leaves_as": "Si(g)", "its_unpaired_electrons_in_r²SCAN+rVV10": 2, "energy_eV": {"r²SCAN+rVV10": 5.23, "RPBE": 4.85, "rev-vdW-DF2": 5.2, "HSE06": 5.11}, "methods_on_the_sign": "they agree", "bonds_cut": {"Si–Si": 4}, "atoms_tried": 5, "largest_move_of_the_rest_Å": 0.53}]}, "the_modified_layer": {"about": "All in r²SCAN+rVV10, as means over each group. For the surface's own atoms, two numbers are the values before and after the modification. Bonds are judged by distance. A back bond joins two of the starting surface's atoms, other than H and terminal groups, and counts as broken once it's 25% longer or another atom has gone into it. ICOHP (more negative for a stronger covalent bond, and not a bond energy) and the bond order ICOBI come from our DFT code's own, still provisional projection, and compare only between bonds of the same elements. Bader's charges are left out where their basins are in doubt. Löwdin's depend on the projection, and show only trends.", "added_atoms": [{"atoms": "6 Cl, bonded to 1 Si", "height_over_those_Å": 2.08, "Bader_charge_e": -0.77, "Löwdin_charge_e": -0.22, "Cl–Si": {"length_Å": 2.079, "ICOHP_eV": -6.88, "ICOBI": 0.88}}, {"atoms": "6 H, bonded to 1 Si", "height_over_those_Å": 1.35, "Bader_charge_e": -0.65, "Löwdin_charge_e": -0.02, "H–Si": {"length_Å": 1.488, "ICOHP_eV": -6.18, "ICOBI": 0.94}}], "lowest_and_highest_added_atom_over_the_starting_top_Å": [0.33, 2.22], "mean_distance_to_the_nearest_like_added_atom_Å": {"H": 3.91, "Cl": 3.87}, "the_surface's_atoms": [{"atoms": "6 Si, bonded to 1 Cl of the added atoms", "rise_Å": -0.11, "Bader_charge_e": [0.03, 0.63], "change_of_Löwdin_charge_e": 0.4, "back_bonds_an_atom": {"before": 3.7, "kept": 3.0, "broken": 0.7}, "kept_back_bonds": {"to": "Si", "length_Å": [2.383, 2.35], "ICOHP_eV": [-5.18, -5.53], "ICOBI": [0.904, 0.902]}}, {"atoms": "6 Si, bonded to 1 H of the added atoms", "rise_Å": 0.56, "Bader_charge_e": [0.0, 0.7], "change_of_Löwdin_charge_e": 0.05, "back_bonds_an_atom": {"before": 4.0, "kept": 1.8, "broken": 2.2, "new": {"Si": 1.2}}, "kept_back_bonds": {"to": "Si", "length_Å": [2.411, 2.344], "ICOHP_eV": [-4.88, -5.59], "ICOBI": [0.869, 0.941]}}], "broken_back_bonds_in_the_cell": 10}, "levels_eV": {"about": "The edges are the highest filled and lowest empty levels on the mesh, from the vacuum over the top face. The whole slab's are often states of its untreated back, so the upper half's take only levels with a third or more of their weight above about the starting slab's middle, and can jump by 1 eV or more as a level crosses that share. They are a thin slab's, which may be surface states, and aren't the bulk's ionisation energy or electron affinity.", "edges": {"r²SCAN+rVV10": {"before": {"whole_slab": [-5.07, -4.35], "upper_half": [-5.07, -4.35]}, "after": {"whole_slab": [-5.46, -4.2], "upper_half": [-5.46, -4.2]}}, "HSE06": {"before": {"whole_slab": [-5.21, -4.15], "upper_half": [-5.21, -4.15]}, "after": {"whole_slab": [-5.75, -4.07], "upper_half": [-5.75, -4.07]}}}, "rise_of_the_vacuum_level_over_the_held_atoms'_potential": {"r²SCAN+rVV10": 0.32, "RPBE": 0.35, "rev-vdW-DF2": 0.36, "HSE06": 0.44}}, "other_structures": {"others_that_r²SCAN+rVV10_relaxed_to_within_0.01_to_0.2_eV_a_cell": 6, "some_with_other_sites_or_bonds (which needn't be the next lowest)": [{"r²SCAN+rVV10_energy_above_this_one_eV_a_cell": 0.04, "added_atoms": "6 Cl bonded to 1 Si; 6 H bonded to 1 Si. Broken bonds of the surface's own: 9. New ones: 3."}]}, "structure": {"about": "Relaxed in r²SCAN+rVV10, in Cartesian Å, and without its 60 deepest atoms.", "cell": [[13.315, 0.0, 0.0], [-6.657, 11.531, 0.0], [0.0, 0.0, 29.0]], "added": ["H 8.86 0.01 13.95", "H 8.86 3.84 13.94", "H 5.51 1.92 13.93", "Cl -1.09 1.97 12.62", "Cl 5.51 9.60 12.62", "Cl -4.33 11.53 12.61", "Cl 2.29 3.87 12.61", "Cl 8.92 7.58 12.60", "Cl 2.16 7.74 12.60", "H 5.54 5.78 12.07", "H -1.11 5.78 12.06", "H -1.12 9.60 12.06"], "others": ["Si 8.42 0.75 12.74", "Si 8.42 3.09 12.73", "Si 6.38 1.92 12.73", "Si 5.55 5.77 10.57", "Si -1.12 5.76 10.57", "Si -1.12 9.61 10.57", "Si 8.84 0.05 10.56", "Si 8.84 3.79 10.55", "Si 5.60 1.92 10.54", "Si -1.11 1.93 10.54", "Si 5.54 9.61 10.54", "Si 2.24 0.00 10.54", "Si 2.24 3.85 10.53", "Si 8.88 7.66 10.52", "Si 2.21 7.70 10.52", "Si 11.07 0.01 9.80", "Si 11.08 3.85 9.80", "Si 7.77 9.61 9.79", "Si 7.76 5.74 9.79", "Si 1.10 9.64 9.79", "Si 4.46 3.84 9.79", "Si 1.12 1.92 9.78", "Si 4.46 0.00 9.78", "Si 4.44 7.68 9.78", "Si 1.10 5.77 9.78", "Si -2.21 7.68 9.77", "Si 7.76 1.92 9.62"]}, "run_times": ["r²SCAN+rVV10 relaxation of the starting surface in our DFT code, with other functionals' single points (87 atoms): 509 s on 16 vCPUs (AMD EPYC).", "r²SCAN+rVV10 relaxations of a gas in our DFT code, with other functionals' single points, 5 runs (1 to 5 atoms): 71 to 470 s each on 8 vCPUs (AMD EPYC).", "r²SCAN+rVV10 relaxations with the treatment undone, in our DFT code (87 atoms): 365 s on 16 vCPUs (AMD EPYC 9755).", "r²SCAN+rVV10 relaxations of the surfaces that products leave behind, in our DFT code, with other functionals' single points, 2 runs (86 to 94 atoms): 1,273 to 22,468 s each on 16 vCPUs (AMD EPYC, Intel Xeon).", "HSE06 single points in our DFT code, from r²SCAN+rVV10's states, 2 runs (87 to 96 atoms): 68 to 118 s each on one H100.", "basin hopping on the learned potentials PET-MAD-XS and PET-MAD-S (1.6), 3 runs (99 atoms): 2,129 to 2,686 s each on 16 vCPUs (AMD EPYC, Intel Xeon).", "random changes to structures, with no calculation: 8 s on 4 vCPUs (Intel Xeon).", "relaxations with a learned potential, and not DFT, 4 runs (99 atoms): 1 to 19 s each on one shared H100.", "r²SCAN+rVV10 relaxations of a coverage's candidates in our DFT code, with other functionals' single points, 2 runs (99 atoms): 929 to 3,086 s each on 16 vCPUs (AMD EPYC 9755, Intel Xeon).", "a look for atoms to remove, on the learned potential PET-MAD-S (1.6): 37 s on 16 vCPUs (Intel Xeon)."]}